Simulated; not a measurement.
{"formula": "EuMg2H6", "space_group": "P4/mmm", "property": "plasma frequency and Fermi velocity", "method": {"name": "r²SCAN", "program": "The DFT code and BoltzTraP2 26.3.1", "known_error": "In our tests on 28 metals, its plasma frequencies missed the measured ones by 13% in the median and were mostly too high, most of all in the magnets Fe and FeSn, at 1.7 and 2.6 times the measured."}, "notes": ["r²SCAN puts europium's filled 4f states too high, so the real crystal may be a semiconductor, with no Fermi surface.", "These are the figures of the magnetic order that is given, and can change much with that order.", "The remaining notes are on the crystal's structure and ground state.", "r²SCAN can make the volume of a compound of divalent Eu 5% too small.", "r²SCAN can choose the wrong magnetic order in a metal."], "caution": "Some of these results are doubtful; see the notes after them.", "values": {"plasma_frequency_eV": null, "rms_fermi_velocity_1e5_m_per_s": null, "resistivity_times_mean_free_path_1e-16_ohm_m2": null, "spin_polarisation_of_current_percent": null}, "structure": {"cell": {"a": 3.725, "c": 7.962}, "sites": [["Eu", "1a", 0, 0, 0], ["Mg", "2h", 0.5, 0.5, 0.2738], ["H", "1c", 0.5, 0.5, 0], ["H", "1d", 0.5, 0.5, 0.5], ["H", "4i", 0, 0.5, 0.208]], "relaxed_in": "r²SCAN", "starting_structure": "a calculated one from the Materials Project"}, "ground_state": {"method": "r²SCAN", "program": "dft", "energy_above_hull_meV_per_atom": 0, "magnetic_order": "ferromagnetic", "kind_of_order_is_decided_in_this_method": false}, "notes_on_the_results": {"notes": ["BoltzTraP2 interpolated the bands from 2907 irreducible k-points. The sums over the Fermi surface are at 300 K, without spin–orbit coupling. The plasma frequency is Drude's, unscreened. All electrons are taken to have one mean free path λ, which isn't calculated. Correlations that make electrons heavier are left out. The figures below failed a check, so they are only a guide, and aren't given as values.", "The plasma frequency is 0.28 eV in the ab plane and 0.13 along c, with a root mean square of 0.24. The root-mean-square velocity is 2.04 × 10⁵ m/s.", "The resistivity times λ is 1600 × 10⁻¹⁶ Ω m² in the ab plane and 6900 along c, with a harmonic mean of 2100. A product of over 999 isn't given as a value, since it is only rough, and the k-mesh's noise can make it far too low.", "The mean plasma frequency is 0.24 eV for the majority spin and 0.00 eV for the minority spin, which add in squares. In these sums the two spins have 0.01 and 0.00 states per eV and atom. With one relaxation time, the current's spin polarisation is 100%, in favour of the majority spin.", "With under 0.02 states per eV and atom at the Fermi level the sums are unsure, since the k-meshes may miss or misjudge such small pockets of carriers. The valence and conduction bands overlap by next to nothing, if at all, so the number of carriers depends strongly on the temperature.", "A plasma frequency under 0.2 eV may be mostly the k-mesh's noise.", "The remaining notes are on the crystal's structure and ground state.", "The magnetic order is undecided, since the lowest states are too close to rank with confidence.", "The gap depends on the order: in r²SCAN and on the same k-points, another state, with opposed spins and no net moment, has a gap of 0.21 eV.", "r²SCAN puts europium's filled 4f states too high, which often closes a gap, and then makes its magnetic order unreliable. In that functional the crystal's electrons nearly fill whole bands, so the real one may well be a semiconductor."]}, "run_times": {"this_property": ["r²SCAN single point with band energies, 10 runs (9 atoms, 784 k-points, spin-polarised): from 9 s (bands at 192 k-points) to 26 s (bands at 1,453 k-points) on 16 vCPUs (AMD EPYC), summing to 2.8 min.", "BoltzTraP2, band interpolation and Boltzmann transport, 5 runs (9 atoms): from 6 s (8 bands, 75 irreducible k-points) to 75 s (8 bands, 2,907 irreducible k-points) on 4 vCPUs (AMD EPYC), summing to 1.8 min.", "Together these used 51 vCPU-minutes."]}}